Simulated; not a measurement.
{"formula": "FrTlO", "space_group": "C2/m", "property": "relaxed structure and formation energy", "method": {"name": "r²SCAN+rVV10", "program": "our DFT code", "known_error": "On compounds with a large volume per atom in our tests, it missed measured formation enthalpies by 0.06 eV per atom and volumes by 1.7% on average."}, "notes": ["A learned potential took the relaxation's first steps, and DFT finished it. No distortion of lower symmetry was looked for, except any that an order of spins or orbitals brings, so the crystal may be unstable against one.", "The values with spin–orbit coupling rest on a further run, with no atom moved. All the others leave it out. In our tests on six compounds, our DFT code and VASP differed by 0.01 eV per atom on average in the coupling's effect on the formation energy.", "The hull is built from a list of measured and predicted phases of these elements, in the same method. Most of those were relaxed by a learned potential and then loosely by DFT, which in a few left the potential's cell as it was.", "The formation energy is relative to bcc Fr (a calculated form, as the solid has never been made), hcp Tl and O₂ molecules.", "Our list of phases has no other structure of this formula, so none was compared.", "Nearly all the compounds of Fr from which the hull is built are copies of like elements' compounds, so a missing competing phase is likelier than usual.", "Francium has no stable isotope, so this crystal is radioactive.", "The gap in r²SCAN+rVV10 is typically 20 to 30% too narrow, by our tests."], "values": {"formation_energy_eV_per_atom": -1.078, "energy_above_hull_meV_per_atom": 0, "band_gap_eV": 1.52, "gap_is_direct": false, "least_direct_gap_eV": 1.8, "density_g_per_cm3": 8.55, "volume_Å3_per_atom": 28.72, "magnetic_order": "none", "formation_energy_with_spin_orbit_eV_per_atom": -1.059, "band_gap_with_spin_orbit_eV": 1.5, "least_direct_gap_with_spin_orbit_eV": 1.77, "dimensions_of_bonding": 3, "is_polar": false, "nearest_neighbours_Å": {"Tl–O": 2.32, "Fr–O": 3.02}, "neighbours": {"Fr": "3 O (2 at 3.02 and 1 at 3.06 Å) [FrO₃, with angles of 78 and 92°]", "Tl": "3 O (1 at 2.32 and 2 at 2.45 Å) [distorted TlO₃ trigonal pyramid]", "O": "3 Tl (1 at 2.32 and 2 at 2.45 Å) and 3 Fr (2 at 3.02 and 1 at 3.06 Å) [OTl₃Fr₃ octahedron, uneven bonds, angles 78 to 102°]"}, "shortest_distances_of_other_pairs_Å": {"Tl–Tl": 3.49, "Fr–Fr": 3.81, "Fr–Tl": 3.84}, "lowest_mixture_of_other_formulas": [{"formula": "Fr3TlO2", "space_group": "P-1", "share_of_atoms": 0.667, "formation_energy_eV_per_atom": -1.109, "structure_is_by_analogy": true}, {"formula": "Tl2O", "space_group": "R-3m", "share_of_atoms": 0.333, "formation_energy_eV_per_atom": -0.68, "structure_is_from": "the Materials Project"}], "energy_above_that_mixture_meV_per_atom": -112}, "structure": {"cell": {"a": 14.253, "b": 3.815, "c": 6.603, "beta": 106.29}, "sites": [["Fr", "4i", 0.1185, 0, 0.3405], ["Tl", "4i", 0.3496, 0, 0.14], ["O", "4i", 0.2471, 0, 0.7976]], "relaxed_in": "r²SCAN+rVV10", "before_relaxation": {"source": "a guess, made by putting other elements into another crystal's structure, with its cell estimated from like compounds, by learned potentials and a fit to DFT's volumes", "space_group": "C2/m", "cell": {"a": 14.449, "b": 3.846, "c": 6.724, "beta": 106.35}, "sites": [["Fr", "4i", 0.1206, 0, 0.3442], ["Tl", "4i", 0.3501, 0, 0.14], ["O", "4i", 0.2479, 0, 0.7956]]}}, "notes_on_the_results": {"notes": ["Through its 3 O, Tl shares edges with 2 Tl, and corners with 2 Tl (Tl–O–Tl 102°). That count leaves out Fr.", "The strongest bonds, judged by their lengths, form a three-dimensional network only if contacts that aren't among the listed neighbours are counted too, of which the shortest is Fr–Tl at 4.15 Å.", "The relaxed crystal is itself among the listed phases, one built by analogy with a form of CsTlO.", "No moments survive from a start with parallel spins.", "The band gap is indirect, from a point near k = (0, 0.32, 0.48) to a point near k = (0.7, 0, −0.54). The least direct gap lies at a point near k = (0.78, 0, −0.57). Here k is in the reciprocal axes of the conventional cell."]}, "run_times": {"relaxation_and_ground_state": ["The learned potential PET-MAD, first guess at the structure, which DFT may not use (6 atoms): 10 s on 4 vCPUs (Intel Xeon).", "Our DFT code, r²SCAN+rVV10 single point, 3 runs (6 atoms): from 26 s (36 k-points) to 56 s (60 k-points, spin-polarised) on 4 vCPUs (Intel Xeon), summing to 2.0 min.", "Our DFT code, r²SCAN+rVV10 relaxation (6 atoms, 60 k-points, 7 steps): 2.3 min on 4 vCPUs (Intel Xeon).", "Our DFT code, r²SCAN+rVV10 single point with band energies, 4 runs (6 atoms, 72 k-points): from 22 s (bands at 22 k-points) to 56 s (bands at 116 k-points) on 4 vCPUs (Intel Xeon), summing to 2.1 min.", "Our DFT code, r²SCAN+rVV10+SOC single point with band energies (6 atoms, 36 k-points, bands at 14 k-points): 20 s on 16 vCPUs (AMD EPYC).", "Together these used 32 vCPU-minutes."]}}